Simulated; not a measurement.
{"material": "rutile TiO₂ with 2 In for Ti and 1 Mo for Ti in 16 formula units, in the lowest arrangement found, stress-free", "wanted": "its energy against competing phases", "series": ["rutile TiO₂ with 2 In for Ti in 16 formula units, made neutral, in the lowest arrangement found, stress-free: what makes it neutral changes", "rutile TiO₂ with n times 2 In for Ti and 1 Mo for Ti, in the lowest arrangement found, stress-free: the share changes", "rutile TiO₂ with 2 M for Ti and 1 Mo for Ti in 16 formula units, in the lowest arrangement found, stress-free: M changes", "rutile TiO₂ with 2 In for Ti and 1 M for Ti in 16 formula units, in the lowest arrangement found, stress-free: M changes"], "method": "Plane-wave PAW DFT in VASP 6.6.1 (a patched build, r10), at 0 K and without spin, in a neutral periodic cell, Ti₁₃In₂MoO₃₂. It has a cutoff of 600 eV, mostly the GW potentials, a correction for Pulay stress, and 8 k-points, moved a quarter of a step off Γ. The learned potential PET-MAD relaxed all 27 distinct arrangements of the added and missing atoms. It then searched for distortions from 201 shaken starts, and PBEsol relaxed its lowest 6 minima and went on from the lowest. The arrangements had two searches, of which the second and longer favoured symmetric ones, and replaced the first only if PBEsol put it 3 meV per formula unit lower. As the cell repeats, its added In and Mo atoms form endless rows of sites under 4.7 Å apart. Each functional relaxed the atoms and the lattice itself, and went on downhill wherever a vibration at Γ was unstable, alone or with a strain, whose stiffness was taken from the learned potential. So only distortions with this cell's period were tried. Each other phase has its own search and relaxations, in a cell and on a k-mesh of its own. The α-PbO₂-type cell had no test of its vibrations in DFT. HSE06's energies are for the r²SCAN+rVV10 structures, as PBEsol's on a fine k-mesh plus the hybrid's change from it on a coarse one.", "definitions": "A formula unit is that of the undoped host, TiO₂, with its share of any added or missing atoms. Energies have no zero-point or thermal part, and no surfaces. A cell's framework is the bonds of the cations on Ti's sites, up to 1.3 times each one's mean length. The cell counts as its phase while it keeps most of the ideal framework's bonds, gains few others, and keeps roughly its shape, so it may be tilted, distorted, or rebuilt around a dopant. Coordinations are Hoppe's effective ones.", "known_errors": ["Against measurements, where the first method is judged by marks that were set beforehand.", "The enthalpy from undoped rutile to anatase, brookite and α-PbO₂-type TiO₂, in r²SCAN+rVV10, PBEsol, the LDA and HSE06: 3 changes are off by 169%, 287%, 240% and 305% of their mean size (mark 50%); the sign is right in 0, 0, 0 and 0 of 3 (mark 100%). That misses.", "Every method here puts undoped anatase, brookite and α-PbO₂-type TiO₂ below rutile, though all three are measured to lie above it.", "In four cases, finer k-meshes moved these energies by up to 1.5 meV per formula unit (6% of that difference), and HSE06's by up to 4 meV (1% of that one).", "A doped cell is one arrangement, and not an average over them. So the arrangement, and the cell's shape, can decide the sign of a change, and of a trend with the share.", "The learned potential slightly favours polar forms. Of the first 135 cells that were searched again from another seed, two ended lower, by 1 and 4 meV per formula unit. "], "the anatase phase's energy over the rutile one's, in meV per formula unit": {"r²SCAN+rVV10": 28.6, "PBEsol": -30.2, "LDA": -2.0, "HSE06": -63.2, "methods_agree_on_the_sign": "no"}, "the α-PbO₂-type phase's energy over the rutile one's, in meV per formula unit": {"r²SCAN+rVV10": -49.9, "PBEsol": -40.5, "LDA": -49.0, "HSE06": -32.4, "methods_agree_on_the_sign": "yes"}, "changes": {"from": "rutile TiO₂, stress-free", "the anatase phase's energy over the rutile one's, in meV per formula unit": {"r²SCAN+rVV10": 32.9, "PBEsol": 32.6, "LDA": 32.6, "HSE06": 28.1, "methods_agree_on_the_sign": "yes"}, "the α-PbO₂-type phase's energy over the rutile one's, in meV per formula unit": {"r²SCAN+rVV10": -23.3, "PBEsol": -18.1, "LDA": -20.5, "HSE06": -26.2, "methods_agree_on_the_sign": "yes"}}, "each_phase_in_r²SCAN+rVV10": {"rutile": {"space_group": "P1", "a_b_c_A": [4.63, 4.643, 3.001], "volume_per_formula_unit_A3": 32.26, "mean_bond_A_and_coordination": {"Ti": [1.946, 5.7], "In": [2.127, 6.0], "Mo": [1.885, 5.4]}, "framework's_bonds": {"ideal": 96, "lost": 0, "new": 0}, "largest_shift_from_an_ideal_site_A": 0.22, "HSE06_gap_eV": 3.11}, "anatase": {"space_group": "C2", "a_b_c_A": [3.802, 3.802, 9.792], "volume_per_formula_unit_A3": 35.38, "mean_bond_A_and_coordination": {"Ti": [1.948, 5.9], "In": [2.107, 5.9], "Mo": [1.884, 5.5]}, "framework's_bonds": {"ideal": 96, "lost": 0, "new": 0}, "largest_shift_from_an_ideal_site_A": 0.18, "HSE06_gap_eV": 3.66}, "α-PbO₂-type": {"space_group": "P1", "a_b_c_A": [4.58, 5.571, 4.949], "volume_per_formula_unit_A3": 31.57, "mean_bond_A_and_coordination": {"Ti": [1.937, 5.4], "Mo": [1.878, 5.3], "In": [2.13, 5.9]}, "framework's_bonds": {"ideal": 96, "lost": 0, "new": 0}, "largest_shift_from_an_ideal_site_A": 0.27, "HSE06_gap_eV": 3.73}}, "run_times": ["a search with the learned potential PET-MAD, 3 runs (48 atoms): 198 to 463 s each on 16 vCPUs (AMD EPYC).", "a search with the learned potential PET-MAD, 3 runs (48 atoms): 257 to 417 s each on 32 vCPUs (AMD EPYC).", "PBEsol relaxation in VASP, 24 runs (48 atoms): 191 to 1,717 s each on 32 vCPUs (AMD EPYC, Intel Xeon).", "PBEsol forces on displaced atoms in VASP, 30 runs (48 atoms): 1,829 to 6,468 s each on 32 vCPUs (AMD EPYC, Intel Xeon).", "r²SCAN+rVV10 relaxation in VASP, 4 runs (48 atoms): 653 to 1,938 s each on 32 vCPUs (AMD EPYC).", "PBEsol permittivity and Born charges by perturbation theory in VASP, 3 runs (48 atoms): 1,803 to 3,834 s each on 32 vCPUs (AMD EPYC, Intel Xeon).", "r²SCAN+rVV10 forces on displaced atoms in VASP, 13 runs (48 atoms): 1,075 to 3,644 s each on 32 vCPUs (AMD EPYC, Intel Xeon).", "r²SCAN+rVV10 relaxation under constant forces in VASP, 6 runs (48 atoms): 1,753 to 5,505 s each on 32 vCPUs (AMD EPYC, Intel Xeon).", "r²SCAN+rVV10 levels on a fine mesh in VASP (48 atoms): 1,753 s on 32 vCPUs (AMD EPYC).", "PBEsol relaxation under constant forces in VASP, 4 runs (48 atoms): 574 to 1,384 s each on 32 vCPUs (AMD EPYC, Intel Xeon).", "PBEsol levels on a fine mesh in VASP, 4 runs (48 atoms): 827 to 1,219 s each on 32 vCPUs (AMD EPYC, Intel Xeon).", "LDA relaxation in VASP, 3 runs (48 atoms): 258 to 1,242 s each on 32 vCPUs (AMD EPYC, Intel Xeon).", "LDA forces on displaced atoms in VASP, 8 runs (48 atoms): 277 to 2,624 s each on 32 vCPUs (AMD EPYC, Intel Xeon).", "LDA permittivity and Born charges by perturbation theory in VASP (48 atoms): 3,302 s on 32 vCPUs (AMD EPYC).", "LDA relaxation under constant forces in VASP, 5 runs (48 atoms): 763 to 1,335 s each on 32 vCPUs (AMD EPYC).", "LDA levels on a fine mesh in VASP (48 atoms): 1,173 s on 32 vCPUs (AMD EPYC).", "HSE06 single point in VASP, 3 runs (48 atoms): 1,625 to 2,161 s each on 32 vCPUs (AMD EPYC).", "dielectric-dependent hybrid single point in VASP (48 atoms): 2,350 s on 32 vCPUs (AMD EPYC)."]}